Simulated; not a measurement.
{"formula": "Sc2TiNi2", "space_group": "Immm", "property": "relaxed structure and formation energy", "method": {"name": "r²SCAN", "program": "dft", "known_error": "On alloys and other crystals with few anions or none in our tests, it missed measured formation enthalpies by 0.05 eV per atom and volumes by 1.5% on average. Its competing phases and elements may have used any of our builds. Put on one zero, their energies agreed within 0.13 meV per atom in nine of ten, but about one magnetic run in fifty ended in another state."}, "notes": ["A learned potential took the relaxation's first steps, and DFT finished it. No distortion of lower symmetry was looked for, except any that an order of spins or orbitals brings, so the crystal may be unstable against one.", "The hull is built from a list of measured and predicted phases of these elements, in the same method. Most of those were relaxed by a learned potential and then loosely by DFT, which in a few left the potential's cell as it was.", "In our tests the cohesive energies of 22 transition metals missed by 0.4 eV per atom on average, and a compound carries its elements' errors in proportion.", "The states at the Fermi level are averaged over about 0.1 eV.", "The formation energy is relative to hcp Sc (ferromagnetic in r²SCAN, unlike the real metal; the moments lower that metal by about 40 meV per Sc atom), ω-Ti (lower in r²SCAN than its usual form) and ferromagnetic fcc Ni.", "Our list of phases has no other structure of this formula, so none was compared."], "structure": {"cell": {"a": 3.978, "b": 5.234, "c": 8.048}, "sites": [["Sc", "4i", 0, 0, 0.2953], ["Ti", "2b", 0, 0.5, 0.5], ["Ni", "4g", 0, 0.2732, 0]], "relaxed_in": "r²SCAN", "before_relaxation": {"source": "a calculated one from the Alexandria database", "space_group": "Immm", "cell": {"a": 4.014, "b": 5.255, "c": 8.062}, "sites": [["Sc", "4i", 0, 0, 0.2957], ["Ti", "2b", 0, 0.5, 0.5], ["Ni", "4g", 0, 0.2719, 0]]}}, "values": {"formation_energy_eV_per_atom": -0.311, "energy_above_hull_meV_per_atom": 88, "cohesive_energy_eV_per_atom": 4.72, "band_gap_eV": 0.0, "states_at_fermi_level_per_eV_per_atom": 0.94, "unenhanced_sommerfeld_coefficient_mJ_per_K2_per_mol_of_atoms": 2.21, "density_g_per_cm3": 5.06, "volume_Å3_per_atom": 16.76, "magnetic_order": "none", "dimensions_of_bonding": 3, "is_polar": false, "nearest_neighbours_Å": {"Ni–Ni": 2.37, "Ti–Ni": 2.45, "Sc–Ni": 2.77}, "neighbours": {"Sc": "6 Ni (2 at 2.77 and 4 at 2.84 Å), 4 Ti (2 at 3.09 and 2 at 3.10 Å) and 5 Sc (1 at 3.29 and 4 at 3.37 Å)", "Ti": "4 Ni at 2.45 Å and 8 Sc (4 at 3.09 and 4 at 3.10 Å) [distorted icosahedron]", "Ni": "2 Ni at 2.37 and 2.86 Å, 2 Ti at 2.45 Å and 6 Sc (2 at 2.77 and 4 at 2.84 Å)"}, "shortest_distances_of_other_pairs_Å": {"Ti–Ti": 3.98}, "lowest_mixture_of_other_formulas": [{"formula": "ScTiNi", "space_group": "Pnma", "share_of_atoms": 0.6, "formation_energy_eV_per_atom": -0.355, "structure_is_by_analogy": true}, {"formula": "ScNi", "space_group": "Pm-3m", "share_of_atoms": 0.4, "formation_energy_eV_per_atom": -0.466, "structure_is_from": "the Materials Project"}], "energy_above_that_mixture_meV_per_atom": 88}, "notes_on_the_results": {"notes": ["No lower state came from starting with parallel or opposed spins."]}, "run_times": {"relaxation_and_ground_state": ["The learned potential PET-OMat, first guess at the structure, which DFT may not use (5 atoms): 8 s on 4 vCPUs (Intel Xeon).", "r²SCAN single point, 13 runs: from 8 s (5 atoms, 576 k-points, light settings) to 66 s (10 atoms, 270 k-points, spin-polarised, light settings) on 4 vCPUs (Intel Xeon), summing to 5.3 min.", "r²SCAN single point, 3 runs (10 atoms, 288 k-points, spin-polarised, light settings): 14 to 18 s each on 16 vCPUs, summing to 46 s.", "r²SCAN relaxation (5 atoms, 480 k-points, 5 steps): 22 s on 4 vCPUs (Intel Xeon).", "r²SCAN single point with band energies (5 atoms, 576 k-points, bands at 408 k-points): 26 s on 4 vCPUs (Intel Xeon).", "Together these used 37 vCPU-minutes."]}}